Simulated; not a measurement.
{"formula": "Cu2B2SeS3", "space_group": "C2", "property": "point defect", "of": {"defect": "S vacancy", "site": ["S", "4c", 0.2499, 0.7674, 0.3059]}, "method": {"name": "HSE06 supercell at one k-point, with the atoms held where r²SCAN left them after a search in PBEsol, and corrected for its size", "program": "VASP 6.6.1, with our DFT code for the band gap and the permittivities, and pydefect 0.10.1 for the correction", "known_error": "Seven anion vacancies' levels were 0.5 eV from measured ones on average."}, "notes": ["VASP then ran HSE06 on six of the defect's structures and on the perfect cell, with the atoms held. Those are the states that were stable in r²SCAN or might become so, and the hybrid hasn't tested any other charge. The valence-band top is the perfect cell's highest level, moved by r²SCAN's step from its k-point to the true top, and the gap of 2.6 eV is HSE06's by our DFT code.", "The remaining notes are on the crystal's structure and ground state.", "r²SCAN puts Cu's and Ag's filled d levels too high, so such a compound's gap is typically 0.6 to 1.1 eV too narrow, and can close."], "caution": "Some of these results are doubtful; see the notes after them.", "structure": {"cell": {"a": 10.436, "b": 5.014, "c": 5.116, "beta": 118.37}, "sites": [["Cu", "4c", 0.1335, 0, 0.8728], ["B", "4c", 0.1283, 0.5226, 0.3879], ["Se", "2a", 0, 0.3104, 0], ["S", "2b", 0, 0.7168, 0.5], ["S", "4c", 0.2499, 0.7674, 0.3059]], "relaxed_in": "r²SCAN", "starting_structure": "a calculated one from the Open Quantum Materials Database"}, "values": {"host_band_gap_eV": 2.57, "stable_charges": [2, 0, -1, -2], "further_charges_may_be_stable": true, "transition_levels": [{"charges": "+2/0", "above_valence_band_eV": 0.6, "below_conduction_band_eV": 1.97}, {"charges": "0/-1", "above_valence_band_eV": 1.39, "below_conduction_band_eV": 1.18}, {"charges": "-1/-2", "above_valence_band_eV": 2.02, "below_conduction_band_eV": 0.55}]}, "ground_state": {"method": "r²SCAN", "program": "our DFT code", "energy_above_hull_meV_per_atom": 21, "magnetic_order": "none"}, "notes_on_the_results": {"notes": ["Charges from +2 to −4 were calculated, in a supercell of 64 atoms whose images lie 10.2 Å apart. There, at one mean-value k-point, away from Γ, VASP relaxed 21 defect structures with PBEsol, and then, with r²SCAN, the best at each charge that the defect held. A relaxation stops, often at its first step in the second functional, once it is predicted to gain under 4 meV more in the first or 8 meV in the second, and that gain is counted. One that runs out of steps may have up to 50 meV left. The size correction (after Kumagai and Oba) uses a static permittivity of 9.2 to 9.5 by axis. Of two sites it is on the one that is lowest at a charge of +2, by 0.13 eV in PBEsol. Its other charges were started only there, and on another site its levels may differ.", "The study in r²SCAN has these doubts. A charge more negative than −2 would be unusual for this defect, and isn't counted. Whether a charge more negative than −2 is stable isn't known, since that turns on an energy that this method can't give. The hybrid ran only on its structures, so a level beside a charge of −3 isn't settled here either.", "As the Fermi level rises through the gap, the defect's charge seems to go from +2 to 0, then −1, then −2, then −3. (+2/0) lies 0.60 eV above the valence-band top and 1.97 eV below the conduction-band bottom. It takes more than one electron at once (negative U), and there the charge +1 lies 0.39 eV higher. (0/−1) lies 1.39 eV above the valence-band top and 1.18 eV below the conduction-band bottom. (−1/−2) lies 2.02 eV above the valence-band top and 0.55 eV below the conduction-band bottom. (−2/−3) isn't settled, and came out 2.15 eV above the valence-band top and 0.42 eV below the conduction-band bottom.", "Counting from the valence-band top, the study from r²SCAN's energies, in the same gap, has (+2/0) at 0.46 eV; (0/−1) at 1.59 eV; (−1/−2) at 1.94 eV; (−2/−3) at 2.04 eV. Not all of that study's levels are settled.", "At a charge of +2, its 2 nearest B (at first 1.95 Å away) move about 0.7 Å outwards, and its 2 nearest Cu (at first 2.28 Å away) move about 0.45 Å outwards. At a charge of 0, one Cu atom nearby moves 2.1 Å, into the empty site, and then has 2 B at 2.11 to 2.18 Å and 2 Cu at 2.34 to 2.71 Å, while one other Cu atom moves 1.4 Å towards the site. At a charge of −1, with one unpaired electron and 56% of the atoms' spin on one Cu and two B, one Cu atom nearby moves 2.0 Å, into the empty site, and then has 2 B at 2.05 to 2.13 Å and 2 Cu at 2.31 to 2.84 Å, while one other Cu atom moves 1.3 Å towards the site. At a charge of −2, one Cu atom nearby moves 1.9 Å, and then has 1 B at 1.94 Å, 1 S at 2.32 Å and 1 Cu at 2.34 Å. At a charge of −3, with one unpaired electron and 40% of the atoms' spin on one B, one B atom nearby moves 2.4 Å, into the empty site, and then has 1 B at 1.64 Å and 2 Cu at 1.88 to 1.98 Å.", "At a charge of −3 the defect has more electrons than its kind usually holds. The extra electrons may be trapped on the host's atoms beside it, and no run shows whether they would be lower if trapped far away.", "At a charge of 0 and −1 it has in effect become Cu on S's site beside a vacancy of Cu. At a charge of −3 it has in effect become B on S's site beside a vacancy of B. No barrier to that change was calculated, so a plain vacancy may persist, with other levels. Only the nearest neighbours are listed, so longer bonds may be left out.", "HSE06 often makes so wide a gap too narrow, by a few tenths of an eV or, in the widest, by over 2 eV, so levels may lie further from one edge or both than is given, and one just inside the true gap may be missed."]}, "run_times": {"this_property": ["Our DFT code, r²SCAN single point (8 atoms, 75 k-points): 9 s on 4 vCPUs (AMD EPYC).", "Our DFT code, HSE06 single point with band energies (8 atoms, 75 k-points, bands at 3 k-points): 45 s on 16 vCPUs (AMD EPYC).", "Our DFT code, r²SCAN single point with band energies (8 atoms, 180 k-points, bands at 4 k-points): 15 s on 4 vCPUs (AMD EPYC).", "Our DFT code, r²SCAN DFPT Γ-point phonons, permittivity and Born charges with their ground state (8 atoms, 128 k-points, further k-points of its own for the field's response): 28 s on 16 vCPUs (AMD EPYC).", "pydefect, finite-size charge corrections, 29 runs: 2 to 3 s each on 4 vCPUs, summing to 77 s.", "Its runs, timed or not, include those on the perfect crystal, and the semilocal search for the defect's structures."]}}